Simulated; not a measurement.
{"formula": "Sr3LaTa3O12", "space_group": "R3m", "property": "band gap", "method": {"name": "HSE06, without phonons or spin–orbit coupling, but for the values that name the coupling", "program": "dft"}, "notes": ["The change that spin–orbit coupling makes to the gap is from HSE06 made self-consistent with it."], "values": {"band_gap_eV": 4.79, "gap_type": "direct", "valence_top_at": "Γ", "conduction_bottom_at": "Γ", "least_direct_gap_eV": 4.79, "band_gap_with_spin_orbit_eV": 4.68, "least_direct_gap_with_spin_orbit_eV": 4.68}, "structure": {"cell": {"a": 5.638, "c": 27.169}, "sites": [["Sr", "3a", 0, 0, 0], ["Sr", "3a", 0, 0, 0.1495], ["Sr", "3a", 0, 0, 0.5722], ["La", "3a", 0, 0, 0.4277], ["Ta", "3a", 0, 0, 0.2852], ["Ta", "3a", 0, 0, 0.7091], ["Ta", "3a", 0, 0, 0.8616], ["O", "9b", 0.1628, 0.8372, 0.4951], ["O", "9b", 0.1663, 0.8337, 0.9103], ["O", "9b", 0.1666, 0.8334, 0.3261], ["O", "9b", 0.1693, 0.8307, 0.7418]], "relaxed_in": "r²SCAN", "starting_structure": "a calculated one from the Materials Project"}, "ground_state": {"method": "r²SCAN", "program": "dft", "energy_above_hull_meV_per_atom": 33, "band_gap_eV": 3.83, "band_gap_with_spin_orbit_eV": 3.71, "magnetic_order": "none"}, "notes_on_the_results": {"on_the_method": {"known_error": "In our tests on 35 oxides of early transition metals to which it gave over 4 eV, HSE06's gap was always wider than the measured one, mostly an edge of absorption, by 1.0 eV on average."}}, "run_times": {"this_property": ["HSE06 single point with band energies (19 atoms, 25 k-points, bands at 4 k-points): 28 s on 16 vCPUs (AMD EPYC).", "HSE06 single point (19 atoms, 25 k-points): 14 s on 16 vCPUs (AMD EPYC).", "HSE06+SOC single point (19 atoms, 25 k-points): 2.3 min on 16 vCPUs (AMD EPYC).", "Together these used 48 vCPU-minutes."]}}